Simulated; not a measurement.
{"formula": "C4H6N8O4", "space_group": "Fdd2", "property": "orbital make-up of the electronic states", "method": {"name": "r²SCAN+rVV10, with Löwdin's projections of the states", "program": "our DFT code", "known_error": "In our tests on 61 crystals, our DFT code and VASP agreed within 0.05 eV on a centre and 1 point on a share nine times in ten, but another choice of orbitals often changes a share by 10 to 60% of itself, and typically moves a centre by 0.1 eV, or by 0.3 for an early metal's d and 0.7 for a metal's p."}, "notes": ["Our DFT code projects the states on free atoms' orbitals, made orthogonal by Löwdin's method, and our own script averages over energy, so counts and shares are approximate.", "A shell's centre is the mean energy of the middle 80% of its filled states, over all its element's atoms, and its marks are the means around their 10% and 90% points. Its count includes its share of the bonds, so a formally empty shell has one too.", "Energies are from the valence-band top, and states are counted down to −12 eV. A shell may have gaps between its marks, so its centre is a mean and needn't be a level. Weight in a distant band can pull a mark far out, and the centre too.", "The shares of the highest filled and the lowest empty state are means over any states that are degenerate with them. Those within 0.3 eV can differ, since a flatter band nearby can outweigh that state.", "The rest of the states lies in shells that aren't named, such as most elements' outer s, or in no orbital, as between the atoms.", "The remaining notes are on the crystal's structure and ground state.", "In a crystal of molecules, the gap in r²SCAN+rVV10 was typically 35 to 45% narrower than by G₀W₀ in our tests."], "caution": "Some of these results are doubtful; see the notes after them.", "structure": {"cell": {"a": 14.369, "b": 27.378, "c": 4.009}, "sites": [["C", "16b", 0.0228, 0.0258, 0], ["C", "16b", 0.116, 0.4708, 0.7828], ["H", "16b", 0.0435, 0.4064, 0.6587], ["H", "16b", 0.0431, 0.0404, 0.7586], ["H", "16b", 0.0945, 0.2935, 0.493], ["O", "16b", 0.0136, 0.344, 0.5225], ["O", "16b", 0.0968, 0.1286, 0.7028], ["N", "16b", 0.0479, 0.4436, 0.6515], ["N", "16b", 0.0501, 0.1629, 0.8133], ["N", "16b", 0.0612, 0.2096, 0.7269], ["N", "16b", 0.1033, 0.0183, 0.2123]], "relaxed_in": "r²SCAN+rVV10", "starting_structure": "a measured one from the Crystallography Open Database"}, "values": {"filled_shells": {"C 2p": {"electrons_per_atom": 2.2, "centre_eV": -6.21, "lower_mark_eV": -10.4, "upper_mark_eV": -3.7}, "H 1s": {"electrons_per_atom": 0.6, "centre_eV": -7.28, "lower_mark_eV": -10.9, "upper_mark_eV": -3.1}, "O 2p": {"electrons_per_atom": 4.4, "centre_eV": -2.96, "lower_mark_eV": -8.0, "upper_mark_eV": -0.4}, "N 2p": {"electrons_per_atom": 3.2, "centre_eV": -4.79, "lower_mark_eV": -9.8, "upper_mark_eV": -0.4}}, "shares_within_0.3_eV_of_the_valence_band_top_percent": {"N 2p": 71, "O 2p": 21, "C 2p": 2, "H 1s": 2, "the rest": 4}, "shares_within_0.3_eV_of_the_conduction_band_bottom_percent": {"N 2p": 46, "O 2p": 37, "C 2p": 13, "H 1s": 1, "the rest": 4}, "shares_of_the_highest_filled_state_percent": {"N 2p": 74, "O 2p": 12, "C 2p": 5, "H 1s": 5, "the rest": 5}, "shares_of_the_lowest_empty_state_percent": {"N 2p": 46, "O 2p": 37, "C 2p": 11, "H 1s": 1, "the rest": 4}}, "ground_state": {"method": "r²SCAN+rVV10", "program": "our DFT code", "energy_above_hull_meV_per_atom": 432, "magnetic_order": "none"}, "notes_on_the_results": {"notes": ["What a shell has below the lowest energy that is counted, as in the 2s bands of N, O and F, is left out, so its count can be short. That limit may run through a band here, so the marks and centres of C 2p and H 1s may depend on it.", "The remaining notes are on the crystal's structure and ground state.", "Its volume ends 5% smaller than in the measured structure from which it began. The calculation leaves out thermal and zero-point expansion."]}, "run_times": {"this_property": ["Our DFT code, r²SCAN+rVV10 single point with density of states (44 atoms, 7×7×7 k-mesh, 15×15×15 k-mesh for the density of states): 5.0 min on 16 vCPUs (AMD EPYC)."]}}